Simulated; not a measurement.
{"formula": "Ca4AuAl", "space_group": "P2_1/m", "property": "Mössbauer parameters", "of": {"nucleus": "197Au"}, "method": {"name": "r²SCAN", "program": "our DFT code", "known_error": "Those of linear gold(I) were 11 to 38% too small, and those of square-planar gold(III) up to 1.9 mm/s off, most of all where the measured one is near zero."}, "notes": ["Spin–orbit coupling is left out, which can move the gradients at and beside Au. In our tests it moved some heavy elements' by next to nothing, and Bi's in Bi₂Se₃ by over half.", "The line was fitted to shifts from −1.47 to +2.45 mm/s, so one outside that range may be further off."], "structure": {"cell": {"a": 5.693, "b": 7.37, "c": 8.748, "beta": 100.66}, "sites": [["Ca", "2e", 0.1495, 0.25, 0.0677], ["Ca", "2e", 0.7812, 0.25, 0.6259], ["Ca", "4f", 0.3213, 0.5135, 0.7396], ["Au", "2e", 0.6305, 0.25, 0.9568], ["Al", "2e", 0.2287, 0.25, 0.4279]], "relaxed_in": "r²SCAN", "starting_structure": "a calculated one from the Alexandria database"}, "values": {"sites": {"Au": {"isomer_shift_mm_per_s": null, "quadrupole_splitting_mm_per_s": 1.13, "Vzz_1e21_V_per_m2": 10.6, "asymmetry": 0.06, "Vzz_axis": "at 29° to its shortest bond (to Ca)"}}}, "ground_state": {"method": "r²SCAN", "program": "our DFT code", "energy_above_hull_meV_per_atom": 75, "magnetic_order": "none"}, "repeats": [{"of": "a Mössbauer calculation", "report": ["Where the record gives no value, any figure that this repeat has for it isn't a value either.", "Mössbauer parameters of ¹⁹⁷Au, by VASP in r²SCAN, for the crystal at rest and without moments. Every atom is held where it was in our DFT code's calculation of the quadrupole splitting.", "Au: quadrupole splitting +1.01 mm/s, from Vzz = +9.47 at 27° to its shortest bond (to Ca) and η = 0.16.", "The isomer shift isn't repeated, since VASP gives no density at a nucleus.", "Vzz is in 10²¹ V/m², and the splitting is for Q = +547 mb.", "Spin–orbit coupling is left out, which can move the gradients at and beside Au.", "The number of sites follows from the structure, which the repeat holds, so it isn't checked.", "In our repeats of about 150 crystals, VASP's gradients of over 10²¹ V/m² at Os to Hg differed in size from those of our DFT code by a median 19%, and were the larger four times in five."]}], "notes_on_the_results": {"notes": ["The parameters are for atoms at rest. Velocities are for the γ ray of 77.3 keV. The splitting has the sign of eQVzz, for the ground level's tabulated quadrupole moment Q of +547 mb (Stone, IAEA, INDC(NDS)-0833, 2021).", "At Au the isomer shift comes out as +7.18 mm/s.", "By Löwdin's projections in our DFT code, Au's d orbitals hold 9.69 electrons, and dxy + dx²−y² − (dxz + dyz)/2 − dz² is +0.02, with z along the axis of Vzz. These counts move charge from anions to cations, so they compare only between sites with like neighbours, and to about 0.03 electron. A positive imbalance makes Vzz more positive, but uneven p orbitals, which aren't counted, often outweigh it.", "The isomer shift is against a source in Pt, from the density at the nucleus by a straight line that is fitted to the measured shifts of 12 sites. It misses those by nearly a fifth of their range, so the shift isn't given as a value."]}, "run_times": {"this_property": ["Our DFT code, r²SCAN single point with electric field gradients (12 atoms, 528 k-points): 3.1 min on 4 vCPUs (Intel Xeon).", "Our DFT code, r²SCAN single point with electric field gradients on a coarser k-mesh as a check (12 atoms, 270 k-points): 90 s on 4 vCPUs (Intel Xeon).", "Our DFT code, r²SCAN single point (12 atoms, 270 k-points): 17 s on 16 vCPUs (AMD EPYC).", "Together these used 23 vCPU-minutes."]}}